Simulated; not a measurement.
{"formula": "SrCuZn11", "space_group": "C2/m", "property": "plasma frequency and Fermi velocity", "method": {"name": "r²SCAN", "program": "The DFT code and BoltzTraP2 26.3.1", "known_error": "In our tests on 28 metals, its plasma frequencies missed the measured ones by 13% in the median and were mostly too high, most of all in the magnets Fe and FeSn, at 1.7 and 2.6 times the measured."}, "notes": ["BoltzTraP2 interpolated the bands from 13663 irreducible k-points. The sums over the Fermi surface are at 300 K, without spin–orbit coupling. The plasma frequency is Drude's, unscreened. All electrons are taken to have one mean free path λ, which isn't calculated. Correlations that make electrons heavier are left out."], "structure": {"cell": {"a": 5.025, "b": 12.672, "c": 6.836, "beta": 111.34}, "sites": [["Sr", "2a", 0, 0, 0], ["Cu", "2d", 0, 0.5, 0.5], ["Zn", "2c", 0, 0, 0.5], ["Zn", "4e", 0.25, 0.25, 0], ["Zn", "8j", 0.1126, 0.3866, 0.2329], ["Zn", "8j", 0.1863, 0.1765, 0.3586]], "relaxed_in": "r²SCAN", "starting_structure": "a calculated one from the Alexandria database"}, "values": {"plasma_frequency_eV": 5.83, "rms_fermi_velocity_1e5_m_per_s": 8.07, "resistivity_times_mean_free_path_1e-16_ohm_m2": 12.6, "lowest_plasma_frequency_eV": 5.26, "highest_plasma_frequency_eV": 6.78, "resistivity_times_mean_free_path_along_best_axis_1e-16_ohm_m2": 10.5, "resistivity_times_mean_free_path_along_worst_axis_1e-16_ohm_m2": 14.2}, "ground_state": {"method": "r²SCAN", "program": "dft", "energy_above_hull_meV_per_atom": 74, "magnetic_order": "none"}, "notes_on_the_results": {"notes": ["The plasma frequency is 6.78 eV along a, 5.34 normal to the ab plane and 5.26 along b, with a root mean square of 5.83. On their own k-mesh, these sums have 0.31 states per eV and atom at the Fermi level.", "The resistivity times λ is 10.5 × 10⁻¹⁶ Ω m² along a, 14.0 normal to the ab plane and 14.2 along b, with a harmonic mean of 12.6."]}, "run_times": {"this_property": ["r²SCAN single point with band energies, 21 runs (13 atoms, 240 k-points): from 19 s (bands at 318 k-points) to 82 s (bands at 1,952 k-points) on 16 vCPUs, summing to 14 min.", "BoltzTraP2, band interpolation and Boltzmann transport, 4 runs (13 atoms, 7 bands): from 8 s (125 irreducible k-points) to 30 s (2,215 irreducible k-points) on 4 vCPUs (AMD EPYC), summing to 61 s.", "BoltzTraP2, band interpolation and Boltzmann transport, 2 runs (13 atoms, 7 bands): 1.8 min (6,280 irreducible k-points) and 8.6 min (13,663 irreducible k-points) on 32 vCPUs.", "Together these used 9.4 vCPU-hours."]}}